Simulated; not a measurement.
{"formula": "(I2)(AsF6)", "space_group": "C2/m", "property": "Bader charges", "method": {"name": "r²SCAN+rVV10, with Bader's analysis of the density", "program": "our DFT code", "known_error": "In our tests on over 100 crystals, our DFT code's and VASP's mean charges of an element differed by 0.01 e in the median, and by about 0.3 e at most, in perchlorates, where our DFT code's match a calculation with all the electrons."}, "notes": ["A Bader charge is not an oxidation state: in a salt it's usually smaller, and in an alloy it also counts how the atoms share the space.", "Our own script averages the atoms' charges, and gives any maximum of the density on a bond between two like atoms of a non-metal or metalloid to those atoms.", "The values leave out spin–orbit coupling."], "caution": "The crystal's structure or ground state is in some doubt; see the notes after the results.", "structure": {"cell": {"a": 11.913, "b": 10.005, "c": 5.933, "beta": 105.22}, "sites": [["As", "4i", 0.1902, 0, 0.44], ["I", "8j", 0.0794, 0.3377, 0.8861], ["F", "4i", 0.0463, 0, 0.2855], ["F", "4i", 0.3389, 0, 0.5806], ["F", "8j", 0.1671, 0.1237, 0.6261], ["F", "8j", 0.2191, 0.1227, 0.2502]], "relaxed_in": "r²SCAN+rVV10", "starting_structure": "a calculated one from the Materials Project"}, "values": {"mean_charges_e": {"As": 3.26, "I": 0.48, "F": -0.7}, "mean_basin_volumes_Å3": {"As": 5.0, "I": 36.0, "F": 15.3}}, "ground_state": {"method": "r²SCAN+rVV10", "program": "our DFT code", "energy_above_hull_meV_per_atom": 6, "magnetic_order": "none"}, "notes_on_the_results": {"notes": ["The remaining notes are on the crystal's structure and ground state.", "The crystal lies 6 meV per atom above another structure of this formula, one built by analogy with a form of SbI₂F₆, in space group P-1.", "In our tests on crystals of molecules, so narrow a gap in r²SCAN+rVV10 was typically 25 to 40% narrower than HSE06's, which may itself be too narrow."]}, "run_times": {"this_property": ["Our DFT code, r²SCAN+rVV10 single point with Bader charges (18 atoms, 147 k-points): 23 s on 16 vCPUs (AMD EPYC)."]}}